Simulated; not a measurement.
{"formula": "Y3Au4Ga7", "space_group": "C2/m", "property": "electric field gradients and quadrupole couplings", "method": {"name": "r²SCAN", "program": "dft", "known_error": "These runs use's own PAW data, which differ from the ground state's."}, "notes": ["The gradients are for atoms at rest. Vzz is the tensor's principal value of largest size. A coupling is the size of eQVzz/h, for the isotope's tabulated quadrupole moment Q (Stone, IAEA, INDC(NDS)-0833, 2021). A site's number counts its element's sites in the structure's order.", "Spin–orbit coupling is left out, which can move the gradients at and beside Au. In our tests it moved some heavy elements' by next to nothing, and Bi's in Bi₂Se₃ by over half."], "caution": "Some of these results are doubtful; see the notes after them.", "structure": {"cell": {"a": 16.057, "b": 4.305, "c": 9.695, "beta": 127.28}, "sites": [["Y", "2a", 0, 0, 0], ["Y", "4i", 0.3129, 0, 0.3102], ["Au", "4i", 0.1364, 0, 0.4085], ["Au", "4i", 0.3483, 0, 0.9789], ["Ga", "2c", 0, 0, 0.5], ["Ga", "4i", 0.1502, 0, 0.8715], ["Ga", "4i", 0.3295, 0, 0.7004], ["Ga", "4i", 0.4945, 0, 0.701]], "relaxed_in": "r²SCAN", "starting_structure": "a calculated one from the Alexandria database"}, "values": {"sites": {"Y1": {"Vzz_1e21_V_per_m2": -2.28, "asymmetry": 0.06}, "Y2": {"Vzz_1e21_V_per_m2": -2.53, "asymmetry": 0.93}, "Au1": {"Vzz_1e21_V_per_m2": 16.7, "asymmetry": 0.7, "Vzz_axis": "at 70° to its shortest bond (to Ga)", "isotope": "197Au", "quadrupole_coupling_size_MHz": 221, "highest_NQR_line_MHz": 119}, "Au2": {"Vzz_1e21_V_per_m2": 5.27, "asymmetry": 0.51, "Vzz_axis": "along a", "isotope": "197Au", "quadrupole_coupling_size_MHz": 69.7, "highest_NQR_line_MHz": 36.3}, "Ga1": {"Vzz_1e21_V_per_m2": -5.1, "asymmetry": 0.23, "isotope": "69Ga", "quadrupole_coupling_size_MHz": 21.1, "highest_NQR_line_MHz": 10.6}, "Ga2": {"Vzz_1e21_V_per_m2": 7.74, "asymmetry": 0.6, "isotope": "69Ga", "quadrupole_coupling_size_MHz": 32.0, "highest_NQR_line_MHz": 16.9}, "Ga3": {"Vzz_1e21_V_per_m2": -1.94, "asymmetry": 0.55, "isotope": "69Ga", "quadrupole_coupling_size_MHz": 8.03, "highest_NQR_line_MHz": 4.22}, "Ga4": {"Vzz_1e21_V_per_m2": 4.33, "asymmetry": 0.85, "isotope": "69Ga", "quadrupole_coupling_size_MHz": 17.9, "highest_NQR_line_MHz": 9.95}}}, "ground_state": {"method": "r²SCAN", "program": "dft", "energy_above_hull_meV_per_atom": 2, "magnetic_order": "none"}, "notes_on_the_results": {"notes": ["By Löwdin's projections in the DFT code, Au1's d orbitals hold 9.54 electrons, and dxy + dx²−y² − (dxz + dyz)/2 − dz² is −0.02, with z along the axis of Vzz; Au2's d orbitals hold 9.51 electrons, and dxy + dx²−y² − (dxz + dyz)/2 − dz² is −0.04, with z along the axis of Vzz. These counts move charge from anions to cations, so they compare only between sites with like neighbours, and to about 0.03 electron. A positive imbalance makes Vzz more positive, but uneven p orbitals, which aren't counted, often outweigh it.", "The gradient at Au1 and Au2 is less sure than the known error says. Those of linear gold(I) were 11 to 38% too small, and those of square-planar gold(III) up to 1.9 mm/s off, most of all where the measured one is near zero.", "At Y1, Y2, Ga1, Ga2, Ga3 and Ga4, a coarser mesh of k-points may change the gradient by up to a quarter, or by 0.04 × 10²¹ V/m² where it is small.", "Where the asymmetry is near 1, Vzz's sign and axis say little."]}, "run_times": {"this_property": ["r²SCAN single point with electric field gradients (14 atoms, 675 k-points): 58 s on 16 vCPUs (Intel Xeon).", "r²SCAN single point with electric field gradients on a coarser k-mesh as a check (14 atoms, 324 k-points): 1.8 min on 4 vCPUs (Intel Xeon).", "r²SCAN single point (14 atoms, 324 k-points): 23 s on 16 vCPUs (AMD EPYC).", "Together these used 29 vCPU-minutes."]}}